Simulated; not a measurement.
{"formula": "Cs2ReCl6", "space_group": "Fm-3m", "property": "magnetic ordering temperature, exchange couplings and magnons", "method": {"name": "r²SCAN+rVV10 fit to collinear orders' energies, with a classical Monte Carlo", "program": "The DFT code and UppASD 6.0.2", "known_error": "On insulators in our tests, it came within a quarter of the measured ordering temperature for 8 of 17, and was mostly too high."}, "notes": ["The couplings are from the energies of collinear orders, with the relaxed crystal held. 8 runs were made, in cells of up to 36 atoms. The k-meshes have 12 to 36 points.", "The Curie–Weiss temperature is much rougher than an ordering temperature, and can have the wrong sign where couplings compete.", "A coupling's neighbours are the number of such pairs that an atom of its first site has, on average.", "With the same couplings, quantum spins S would have mean-field and Curie–Weiss temperatures (S + 1)/S times as large as these classical ones.", "The values leave out spin–orbit coupling.", "The remaining notes are on the crystal's structure and ground state.", "Without a U, the gap in r²SCAN+rVV10 of a compound with moments on an open d shell can be several times too narrow.", "The magnetic orders were compared without spin–orbit coupling, which is strong on Re, and can change which is lowest.", "r²SCAN+rVV10 can choose the wrong magnetic order, or give one to a crystal that really has none."], "caution": "Some of these results are doubtful; see the notes after them.", "structure": {"cell": {"a": 10.168}, "sites": [["Cs", "8c", 0.25, 0.25, 0.25], ["Re", "4a", 0, 0, 0], ["Cl", "24e", 0.233, 0, 0]], "relaxed_in": "r²SCAN+rVV10", "starting_structure": "a measured one from the Crystallography Open Database"}, "values": {"neel_temperature_K": null, "mean_field_temperature_K": 15, "curie_weiss_temperature_K": -44, "model_keeps_the_order": true, "magnon_bandwidth_meV": 5.1, "fastest_magnon_speed_km_per_s": 3.9, "mean_spins_with_what_they_induce_μB": {"Re": 3.0}, "chief_couplings": [{"pair": "Re–Re", "distance_Å": 7.19, "neighbours": 12, "spins": "67% opposed", "J_meV": -0.95}]}, "measured": ["The measured magnetic order is antiferromagnetic, from the magnetic susceptibility, on a polycrystal, at low temperature (Bertin et al., arXiv:2602.08665, 2026).", "The measured Néel temperature is 9.4 ± 0.6 K, from the magnetic susceptibility, on a polycrystal (Bertin et al., arXiv:2602.08665, 2026).", "The measured Weiss temperature is −45.5 K, by SQUID magnetometry, on a polycrystalline sample (Bertin et al., arXiv:2602.08665, 2026).", "A real order can be non-collinear, or repeat over a longer distance than any of the few arrangements that are calculated.", "A measured Weiss temperature is the intercept of a fit, and depends on the range that is fitted and on the crystal field as well as on the exchange.", "Measured: Curie-Weiss temperature -45.5 K (by SQUID magnetometry, on a polycrystalline sample).", "Measured: Curie-Weiss temperature -45 K (magnetic susceptibility)."], "ground_state": {"method": "r²SCAN+rVV10", "program": "dft", "energy_above_hull_meV_per_atom": 0, "magnetic_order": "antiferromagnetic"}, "notes_on_the_results": {"notes": ["They are fitted to E = −Σ J e·e over pairs of unit vectors, so a positive J favours parallel spins. There is 1 coupling, out to 7.2 Å, which takes in those of longer bonds. The fit misses the energies by 0.02 meV per spin, where those energies span 7.6 meV per spin.", "All of one atom's couplings add up to: Re +3.81 meV. In such a sum each counts as positive where it favours this order. In the model, parallel spins lie 7.6 meV per spin above this order, with the structure held.", "In the model this order is stable against every small turn, so no spiral, canting or other order lies lower.", "In a classical Monte Carlo (UppASD) it orders at 4.9 K, against 15 K in mean field. In two directions or three the order has next to no stiffness against a slow twist, since its couplings are weak there, or cancel. The Monte Carlo's figure then rests on what little holds the order together, and on the shape of the sample that was simulated, so it isn't given as a value. Whether and where the real crystal orders would also depend on quantum fluctuations and on the anisotropy, which is left out.", "The magnons are from linear spin-wave theory without anisotropy. The long waves' speed in the slowest direction couldn't be settled."]}, "run_times": {"this_property": ["r²SCAN+rVV10 single point, 4 runs (18 atoms, spin-polarised): from 15 s (25 k-points) to 24 s (36 k-points) on 4 vCPUs (AMD EPYC), summing to 75 s.", "r²SCAN+rVV10 single point, 4 runs (36 atoms, spin-polarised): from 12 s to 18 s (both of those: 12 k-points) on 16 vCPUs (AMD EPYC), summing to 58 s.", "UppASD, classical Heisenberg Monte Carlo temperature scan with the model's ground state and spin waves (2 spins and 12 couplings per cell, supercells of some thousands of spins): 21 s on 16 vCPUs (AMD EPYC).", "Together these used 26 vCPU-minutes."]}}